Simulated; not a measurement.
{"property": "XPS core-level shifts at a defect", "host": "α-Al₂O₃", "formula": "Al2O3", "space_group": "R-3c", "defect": "C on a site of Al next to an interstitial H", "symbol": "C_Al–H_i(0)", "charge": 0, "series": ["Core-level shifts of C in α-Al₂O₃", "Core-level shifts of the host's atoms around a guest on a site of Al next to an interstitial H in α-Al₂O₃"], "method": "Every value is calculated by DFT, and not measured, in the plane-wave PAW program VASP 6.6.1. The cell has 190 sites, on a lattice from r²SCAN in our DFT code, with one mean-value k-point, a cutoff of 410 eV and the PAW files Al_GW, C, H and O. The start is the lowest state of this charge in an earlier search of many sites, shapes and spins, in r²SCAN and HSE06. Its relaxation is in the meta-GGA r²SCAN, as a closed shell. That state's bonds, charges and core levels are used to choose at most three atoms, within 5.5 Å of the defect. On that structure, r²SCAN, the screened hybrid HSE06 and the GGA PBEsol give each one's binding energy as the difference of two total energies (ΔSCF), without and with a whole core hole. Its electron leaves the cell, the valence electrons relax, and the atoms and the other core electrons are held. The hole has no spin, and there is no spin–orbit coupling. Such an energy holds a constant of the PAW file, so only its shift is given, from a reference in the same supercell. Our own code aligns each cell with the perfect one by its far atoms' core levels, and takes out the potential of a charged defect's images, as Kumagai and Oba's point charges (Phys. Rev. B 89, 195205) in the crystal's calculated static permittivity. Bader charges are from critic2, with the smooth valence density summed in the whole density's basins, so they can differ from all-electron ones. The warm-ups start from neutral atoms' density, which in a charged cell draws a harmless warning from VASP's mixer (BRMIX).", "definitions": "A positive shift is to a higher binding energy. It's that between two peaks of one sample, with one Fermi level, in the limit of few defects. A defect that moves the Fermi level also moves all the peaks together, which isn't counted. A charged defect's own potential is counted, with no screening by free carriers or by a nearby defect of the other sign. The initial-state part is from the Kohn–Sham core level in the ground state, and the screening part is the rest, which is negative where the electrons screen the hole better than at the reference. The final state is the one that an SCF with a closed shell reached, and there are no satellites, widths or intensities. Few atoms lie beside a dilute defect, so a shift doesn't show that its peak could be seen. A small v is a vacancy.", "lab_check": "This method missed its lab check, whose mark was a mean miss of 25%. On 36 shifts of a host's atom with one or two known bonds changed, r²SCAN's mean miss was 0.63 eV, or 56% of the measured shifts' mean size (59% in HSE06 and 52% in PBEsol). Of the 34 that were measured at 0.3 eV or more, it gave 33 the right sign and 1 almost no shift, but it gave the smaller shift of Si–H in silicon the wrong sign. All are lines of O, C, Si, Ge or As, so no metal's line was checked, and none was measured at a lone defect in a bulk crystal. They are of the same bond at a surface, at an interface or in a film, where its strain, screening and charge differ. Our shift was too large in 13 of the 14 where our defect was charged (mostly O–H), and too small in 15 of the 22 where it was neutral. On 6 shifts between two forms of a guest, mostly in heavily doped or implanted samples, r²SCAN's mean miss was 2.55 eV (89%), with every sign right. Most of that miss is from two shifts in SiO₂ between forms of opposite charge, which it made about 2.5 times too large.", "known_error": "In our tests in r²SCAN, a cell about twice as large moved 35 shifts at 16 charged defects by a mean 0.02 eV (1.5% of their mean size) and at most 0.08, and 12 shifts at 6 neutral ones by a mean 0.04 eV (6%) and at most 0.15, at a deep defect in silicon. A cutoff of 600 eV with harder PAW files for the light elements moved 20 shifts by a mean 0.01 eV (0.7%). Like atoms' core levels in the perfect cells differ by up to 0.04 eV, and mostly by under 0.01, so a shift of under 0.1 eV means little. Searching 61 defects again, with three times the random moves, found a lower state at 7 of their 183 stable charges (4%).", "notes": ["H has no core level.", "In our tests on a few gas molecules, the frozen core of this PAW file for Al put two Al 2p shifts a mean 0.15 eV (12%) off all-electron ΔSCF's in PySCF."], "lines": [{"line": "C 1s", "atom": "C1", "which": "the defect's own C", "neighbours_in_r²SCAN": "1 H at 1.04 Å and 3 O at 1.45 Å", "Bader_charge_in_r²SCAN_e": 1.35, "against": "the line of C_Al(+1) in the same crystal", "note": "With the hole in the reference the lowest empty level lies only 0.16 eV in r²SCAN and 0.14 eV in PBEsol above the highest filled one, at this k-point. So some charge may have fallen towards that hole, or another final state may lie close by, and this shift is less sure.", "shift_eV": {"r²SCAN": -2.78, "HSE06": -3.08, "PBEsol": -2.5}, "agreement_between_methods": "The three methods agree on the sign. They span 0.58 eV, or 21% of their mean size.", "parts_in_r²SCAN_eV": {"initial_state": -2.99, "screening": 0.21}, "alignment_and_images_included_in_r²SCAN_eV": -0.33, "reference_sites_in_r²SCAN": [{"neighbours": "3 O at 1.30 Å", "Bader_charge_e": 2.31}]}, {"line": "O 1s", "atom": "O3", "which": "the O whose bonds the defect changes most, or one of several such, which is on or near a site of its own, 1.4 Å from the nearest part of the defect", "neighbours_in_r²SCAN": "1 C at 1.45 Å and 3 Al at 1.92 to 2.23 Å", "Bader_charge_in_r²SCAN_e": -1.41, "against": "the line of O in the perfect crystal", "shift_eV": {"r²SCAN": 1.33, "HSE06": 1.35, "PBEsol": 1.3}, "agreement_between_methods": "The three methods agree on the sign. They span 0.05 eV, or 4% of their mean size.", "parts_in_r²SCAN_eV": {"initial_state": 1.53, "screening": -0.2}, "alignment_and_images_included_in_r²SCAN_eV": -0.03, "reference_sites_in_r²SCAN": [{"neighbours": "4 Al at 1.86 to 1.97 Å", "Bader_charge_e": -1.67}]}, {"line": "Al 2p", "atom": "Al11", "which": "the Al whose bonds the defect changes most, or one of several such, which is on or near a site of its own, 2.7 Å from the nearest part of the defect", "neighbours_in_r²SCAN": "6 O at 1.77 to 2.23 Å", "Bader_charge_in_r²SCAN_e": 2.51, "against": "the line of Al in the perfect crystal", "shift_eV": {"r²SCAN": 0.0, "HSE06": 0.02, "PBEsol": 0.0}, "agreement_between_methods": "The three methods agree that it's within 0.1 eV of zero. They span 0.02 eV.", "parts_in_r²SCAN_eV": {"initial_state": -0.01, "screening": 0.01}, "alignment_and_images_included_in_r²SCAN_eV": -0.03, "reference_sites_in_r²SCAN": [{"neighbours": "6 O at 1.86 to 1.97 Å", "Bader_charge_e": 2.51}]}], "structure_in_r²SCAN": {"shape": "One C lies 0.65 Å from a 6-fold site of Al, with 1 H at 1.04 Å and 3 O at 1.45 Å. One H lies between the sites, with 1 C at 1.04 Å, 6 O at 1.91 to 1.98 Å and 1 Al at 2.16 Å. Those two atoms are 1.04 Å apart.", "largest_force_eV_per_Å": 0.03, "triplet_above_the_closed_shell_at_this_structure_and_k_point_eV": 6.8, "nearest_and_most_shifted_atoms": {"columns": "atom, x, y and z (Å from the defect's middle), Bader charge (e), and initial-state shift (eV; Al 2p, C 1s and O 1s) from its own site in the perfect crystal, or for one of the defect's own atoms from its reference", "rows": ["C1 0.000 0.000 0.521 +1.35 -2.99", "H2 0.000 0.000 -0.521 +0.25 –", "O3 -1.403 -0.074 0.867 -1.41 +1.53", "O4 0.767 -1.178 0.867 -1.41 +1.53", "O5 0.638 1.253 0.867 -1.41 +1.53", "O6 -0.807 -1.337 -1.614 -1.64 -1.14", "O7 -0.755 1.368 -1.614 -1.63 -1.14", "O8 1.562 -0.030 -1.614 -1.64 -1.14", "Al9 0.000 0.000 -2.685 +2.52 -0.64", "Al10 -2.308 -1.396 -0.684 +2.51 -0.01", "Al11 2.363 -1.300 -0.683 +2.51 -0.01", "Al12 -0.055 2.697 -0.684 +2.51 -0.01", "O13 -0.750 -1.500 2.946 -1.67 +0.08", "O14 -0.924 1.400 2.947 -1.67 +0.08", "O15 1.675 0.101 2.947 -1.67 +0.08", "Al16 -0.036 -2.760 1.608 +2.51 +0.26", "Al17 -2.377 1.385 -2.332 +2.51 -0.45"]}, "references": {"C_Al(+1)": "One C lies 0.86 Å from a 6-fold site of Al, with 3 O at 1.30 Å."}, "primitive_cell_Å": ["-4.7596 0.0000 0.0000", "2.3798 -4.1219 0.0000", "-2.3798 1.3740 4.3321"], "supercell_matrix": [[-2, -3, -1], [0, 2, -1], [3, 0, -1]], "nearest_image_Å": 12.7}, "run_times": ["r²SCAN relaxation in VASP, with core levels and a triplet's single point, 2 runs (190 to 191 atoms): 694 to 983 s each on 16 vCPUs (AMD EPYC).", "r²SCAN relaxation of the perfect cell in VASP, with core levels and Bader charges (190 atoms): 284 s on 16 vCPUs (AMD EPYC).", "r²SCAN single point in VASP, and its Bader charges in critic2, 3 runs (190 to 191 atoms): 224 to 226 s each on 16 vCPUs (AMD EPYC, Intel Xeon).", "r²SCAN single points without a core hole and with each, in VASP, from a semilocal warm-up, 4 runs (190 to 191 atoms): 305 to 885 s each on 16 vCPUs (AMD EPYC).", "HSE06 single point without a core hole, in VASP, from a semilocal warm-up, 3 runs (190 to 191 atoms): 685 to 1,161 s each on 16 vCPUs (AMD EPYC, Intel Xeon).", "HSE06 single point with a core hole, in VASP, from a semilocal warm-up, 6 runs (190 to 191 atoms): 1,090 to 1,529 s each on 16 vCPUs (AMD EPYC, Intel Xeon).", "PBEsol single points without a core hole and with each, in VASP, from a semilocal warm-up, 4 runs (190 to 191 atoms): 150 to 287 s each on 16 vCPUs (AMD EPYC, Intel Xeon).", "PBEsol single point without a core hole, in VASP, from a semilocal warm-up (190 atoms): 63 s on 16 vCPUs (Intel Xeon)."]}